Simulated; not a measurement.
{"formula": "Cs2RbCrCl6", "space_group": "Fm-3m", "property": "altermagnetism and spin splitting", "method": {"name": "r²SCAN+U+rVV10 (U = 1 eV on Cr)", "program": "dft", "known_error": "Its classing of a given order agreed with a second analysis for all 137 antiferromagnets in our tests, so it is as sure as the calculated order and structure."}, "notes": ["In the calculated order, spins are opposed in half of the Cr–Cr pairs at 7.61 Å and in all at 10.77 Å. The real crystal's pattern can be another.", "The remaining notes are on the crystal's structure and ground state.", "In our tests on five chlorides and bromides, the gap in r²SCAN with a U was up to 1.5 eV too narrow.", "r²SCAN+U+rVV10 can choose the wrong magnetic order, or give one to a crystal that really has none."], "structure": {"cell": {"a": 10.765}, "sites": [["Cs", "8c", 0.25, 0.25, 0.25], ["Rb", "4a", 0, 0, 0], ["Cr", "4b", 0.5, 0.5, 0.5], ["Cl", "24e", 0.2816, 0, 0]], "relaxed_in": "r²SCAN+U+rVV10 (U = 1 eV on Cr)", "starting_structure": "a calculated one from the Alexandria database"}, "values": {"is_altermagnet": false, "largest_spin_moment_within_a_sphere_μB": 2.73}, "ground_state": {"method": "r²SCAN+U+rVV10", "program": "dft", "energy_above_hull_meV_per_atom": 11, "magnetic_order": "antiferromagnetic"}, "notes_on_the_results": {"notes": ["It isn't an altermagnet, since a translation takes one spin's atoms to the other's, which makes the two spins' bands the same at every k-point. None of the orders that were searched is one.", "The remaining notes are on the crystal's structure and ground state.", "The spins lie 7.6 Å or more apart and hardly couple, so they would be paramagnetic at all but the lowest temperatures."]}}